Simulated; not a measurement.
{"formula": "MgCoF5", "space_group": "Immm", "property": "band gap", "method": {"name": "HSE06, without phonons or spin–orbit coupling", "program": "dft", "known_error": "In our tests on 44 magnetic insulators of 3d metals, HSE06 missed the measured gap, mostly an edge of absorption, by 0.7 eV on average, and was usually too wide."}, "notes": ["Whether the gap is direct is judged in the zone of the magnetic cell, which is twice as large as the crystal's primitive cell and folds its bands.", "Excitations within a partly filled d shell can absorb light far below this gap.", "The remaining notes are on the crystal's structure and ground state.", "r²SCAN+U can choose the wrong magnetic order, or give one to a crystal that really has none."], "structure": {"cell": {"a": 3.701, "b": 6.299, "c": 7.527}, "sites": [["Mg", "2a", 0, 0, 0], ["Co", "2c", 0.5, 0.5, 0], ["F", "2d", 0.5, 0, 0.5], ["F", "4h", 0, 0.3092, 0.5], ["F", "4i", 0, 0, 0.2528]], "relaxed_in": "r²SCAN+U (U = 2.3 eV on Co)", "starting_structure": "a calculated one from the Alexandria database"}, "values": {"band_gap_eV": 4.38, "gap_type": "direct", "least_direct_gap_eV": 4.38, "sizes_of_the_largest_moments_within_atomic_spheres_μB": {"Co": 3.19, "F": 0.12}}, "ground_state": {"method": "r²SCAN+U", "program": "dft", "energy_above_hull_meV_per_atom": 87, "band_gap_eV": 2.76, "magnetic_order": "antiferromagnetic"}, "notes_on_the_results": {"notes": ["The remaining notes are on the crystal's structure and ground state.", "Another structure of this formula, one built by analogy with a form of ZnCoF₅, in space group P-1, lies 52 meV per atom below the crystal."]}, "run_times": {"this_property": ["HSE06 single point with band energies (14 atoms, 45 k-points, bands at 7 k-points, spin-polarised): 58 s on 16 vCPUs (Intel Xeon)."]}}